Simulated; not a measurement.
{"formula": "ReTcO6", "space_group": "Fm-3m", "property": "relaxed structure and formation energy", "method": {"name": "r²SCAN", "program": "dft", "known_error": "On oxides and halides in our tests, it missed measured formation enthalpies by 0.07 eV per atom and volumes by 1% on average. Its competing phases and elements may have used any of our builds. Put on one zero, their energies agreed within 0.13 meV per atom in nine of ten, but about one magnetic run in fifty ended in another state."}, "notes": ["A learned potential took the relaxation's first steps, and DFT finished it. No distortion of lower symmetry was looked for, except any that an order of spins or orbitals brings, so the crystal may be unstable against one.", "The values with spin–orbit coupling rest on a further run, with no atom moved. All the others leave it out.", "The hull is built from a list of measured and predicted phases of these elements, in the same method. Most of those were relaxed by a learned potential and then loosely by DFT, which in a few left the potential's cell as it was.", "In our tests the cohesive energies of 22 transition metals missed by 0.4 eV per atom on average, and a compound carries its elements' errors in proportion.", "The density takes Tc's mass number as 98.", "The states at the Fermi level are averaged over about 0.1 eV.", "The formation energy is relative to hcp Re, hcp Tc and O₂ molecules.", "Our list of phases has no other structure of this formula, so none was compared.", "Technetium has no stable isotope, so this crystal is radioactive."], "values": {"formation_energy_eV_per_atom": -1.619, "energy_above_hull_meV_per_atom": 4, "cohesive_energy_eV_per_atom": 5.47, "band_gap_eV": 0.0, "states_at_fermi_level_per_eV_per_atom": 0.24, "unenhanced_sommerfeld_coefficient_mJ_per_K2_per_mol_of_atoms": 0.57, "density_g_per_cm3": 6.03, "volume_Å3_per_atom": 13.08, "magnetic_order": "none", "list_of_orders": [{"order": "parallel spins", "energy_meV_per_magnetic_atom": -6.9}, {"order": "no moments", "energy_meV_per_magnetic_atom": 0}], "formation_energy_with_spin_orbit_eV_per_atom": -1.611, "band_gap_with_spin_orbit_eV": 0.0, "states_at_fermi_level_with_spin_orbit_per_eV_per_atom": 0.24, "dimensions_of_bonding": 3, "is_polar": false, "nearest_neighbours_Å": {"Re–O": 1.86, "Tc–O": 1.88}, "neighbours": {"Re": "6 O at 1.86 Å [ReO₆ octahedron]", "Tc": "6 O at 1.88 Å [TcO₆ octahedron]", "O": "1 Re at 1.86 Å and 1 Tc at 1.88 Å (Re–O–Tc 180°)"}, "shortest_distances_of_other_pairs_Å": {"Re–Tc": 3.74}, "lowest_mixture_of_other_formulas": [{"formula": "Re2TcO9", "space_group": "P-3m1", "share_of_atoms": 0.75, "formation_energy_eV_per_atom": -1.677, "structure_is_from": "our own calculations"}, {"formula": "Tc17O47", "space_group": "P2/m", "share_of_atoms": 0.16, "formation_energy_eV_per_atom": -1.507, "structure_is_by_analogy": true}, {"formula": "Tc2O7", "space_group": "Pbca", "share_of_atoms": 0.09, "formation_energy_eV_per_atom": -1.381, "structure_is_from": "the Materials Project"}], "energy_above_that_mixture_meV_per_atom": 4}, "structure": {"cell": {"a": 7.481}, "sites": [["Re", "4a", 0, 0, 0], ["Tc", "4b", 0.5, 0.5, 0.5], ["O", "24e", 0.2491, 0, 0]], "relaxed_in": "r²SCAN", "before_relaxation": {"source": "a calculated one from the Open Quantum Materials Database", "space_group": "Fm-3m", "cell": {"a": 7.53}, "sites": [["Re", "4a", 0, 0, 0], ["Tc", "4b", 0.5, 0.5, 0.5], ["O", "24e", 0.2491, 0, 0]]}}, "notes_on_the_results": {"notes": ["Through its 6 O, Re shares corners with 6 Tc. Through its 6 O, Tc shares corners with 6 Re.", "The relaxed crystal is itself among the listed phases, one from OQMD.", "This is the lowest state found from five collinear starts. The list's distances and energies, per Tc, are from rougher runs with fewer k-points, on the structure relaxed from parallel spins. With the two compared states relaxed and with the full k-points, the lowest of them loses its moments.", "Its electrons could fill whole bands, but these overlap the next by at least 1.95 eV."]}, "run_times": {"relaxation_and_ground_state": ["The learned potential PET-MAD, first guess at the structure, which DFT may not use (8 atoms): 19 s on 4 vCPUs (Intel Xeon).", "r²SCAN single point, 16 runs: from 6 s (8 atoms, 7×7×7 k-mesh, light settings) to 20 s (16 atoms, 216 k-points, spin-polarised, light settings) on 4 vCPUs (Intel Xeon), summing to 3.5 min.", "r²SCAN single point (16 atoms, 256 k-points, spin-polarised, light settings): 12 s on 16 vCPUs (Intel Xeon).", "r²SCAN relaxation (8 atoms, 7×7×7 k-mesh, 5 steps): 11 s on 4 vCPUs (Intel Xeon).", "r²SCAN single point with band energies (8 atoms, 432 k-points, bands at 83 k-points): 9 s on 4 vCPUs (Intel Xeon).", "r²SCAN single point with density of states (8 atoms, 6×6×6 k-mesh, 12×12×12 k-mesh for the density of states): 12 s on 4 vCPUs (Intel Xeon).", "r²SCAN+SOC single point with density of states (8 atoms, 6×6×6 k-mesh, 12×12×12 k-mesh for the density of states): 11 s on 16 vCPUs (Intel Xeon).", "Together these used 23 vCPU-minutes."]}}